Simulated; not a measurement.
{"formula": "Al2TiCl8", "space_group": "C2/c", "property": "relaxed structure and formation energy", "method": {"name": "r²SCAN+U+rVV10 (U = 1.4 eV on Ti)", "program": "dft", "known_error": "On oxides and halides with a U in our tests, it missed measured formation enthalpies by 0.03 eV per atom and volumes by 2% on average. Its competing phases and elements may have used any of our builds. Put on one zero, their energies agreed within 0.13 meV per atom in nine of ten, but about one magnetic run in fifty ended in another state."}, "notes": ["A learned potential took the relaxation's first steps, and DFT finished it. No distortion of lower symmetry was looked for, except any that an order of spins or orbitals brings, so the crystal may be unstable against one.", "The hull is built from a list of measured and predicted phases of these elements, in the same method. Most of those were relaxed by a learned potential and then loosely by DFT, which in a few left the potential's cell as it was.", "The energies of the metals with a U, and of O₂, F₂ and Cl₂, each have a shift that is fitted to measured formation enthalpies.", "A label such as Cl1 counts that element's sites, in the structure's order.", "The formation energy is relative to fcc Al, Ti's fitted energy and Cl₂'s fitted energy.", "In our tests on five chlorides and bromides, the gap in r²SCAN with a U was up to 1.5 eV too narrow.", "r²SCAN+U+rVV10 can choose the wrong magnetic order, or give one to a crystal that really has none."], "caution": "Some of these results are doubtful; see the notes after them.", "values": {"formation_energy_eV_per_atom": -1.781, "energy_above_hull_meV_per_atom": 21, "band_gap_eV": 2.39, "gap_is_direct": false, "least_direct_gap_eV": 2.44, "density_g_per_cm3": 2.27, "volume_Å3_per_atom": 25.61, "magnetic_order": "antiferromagnetic", "kind_of_order_is_decided_in_this_method": true, "net_moment_μB_per_formula_unit": 0.0, "dimensions_of_bonding": 1, "is_polar": false, "nearest_neighbours_Å": {"Al–Cl": 2.09, "Ti–Cl": 2.57}, "neighbours": {"Al": "4 Cl (1 at 2.09, 2 at 2.17 and 1 at 2.18 Å) [AlCl₄ tetrahedron, angles 100 to 113°]", "Ti": "6 Cl (4 at 2.57 and 2 at 2.58 Å) [TiCl₆ octahedron, angles 81 to 94°]", "Cl1": "1 Al at 2.18 Å and 1 Ti at 2.58 Å (Al–Cl–Ti 88°)", "Cl2": "1 Al at 2.17 Å and 1 Ti at 2.57 Å (Al–Cl–Ti 123°)", "Cl3": "1 Al at 2.17 Å and 1 Ti at 2.57 Å (Al–Cl–Ti 88°)", "Cl4": "1 Al at 2.09 Å"}, "shortest_distances_of_other_pairs_Å": {"Al–Ti": 3.31}, "lowest_mixture_of_other_formulas": [{"formula": "AlCl3", "space_group": "C2/m", "share_of_atoms": 0.727, "formation_energy_eV_per_atom": -1.772, "structure_is_from": "the Materials Project"}, {"formula": "TiCl2", "space_group": "P-3m1", "share_of_atoms": 0.273, "formation_energy_eV_per_atom": -1.881, "structure_is_from": "the Materials Project"}], "energy_above_that_mixture_meV_per_atom": 21}, "measured": ["Measured at an unlisted temperature: a = 17.131 Å, b = 7.708 Å, c = 11.772 Å and β = 130.77° (Zhurnal Neorganicheskoi Khimii 37, 266, 1992; COD 1535665). The relaxed volume is 4.3% smaller. In the measured cell, the relaxed fractional coordinates put every atom within 0.10 Å of its measured place.", "Measured: volume 26.76 Å³/atom (diffraction)."], "structure": {"cell": {"a": 17.004, "b": 7.495, "c": 11.8, "beta": 131.48}, "sites": [["Al", "8f", 0.0924, 0.2427, 0.0364], ["Ti", "4e", 0, 0.4875, 0.25], ["Cl", "8f", 0.0663, 0.2611, 0.6825], ["Cl", "8f", 0.0893, 0.2418, 0.2176], ["Cl", "8f", 0.1592, 0.4891, 0.0347], ["Cl", "8f", 0.1697, 0.0133, 0.0525]], "relaxed_in": "r²SCAN+U+rVV10 (U = 1.4 eV on Ti)", "before_relaxation": {"source": "a measured one from the Crystallography Open Database", "space_group": "C2/c", "cell": {"a": 17.131, "b": 7.708, "c": 11.772, "beta": 130.77}, "sites": [["Al", "8f", 0.0916, 0.2466, 0.0366], ["Ti", "4e", 0, 0.4912, 0.25], ["Cl", "8f", 0.0634, 0.2674, 0.6772], ["Cl", "8f", 0.0894, 0.2537, 0.2179], ["Cl", "8f", 0.1578, 0.481, 0.0295], ["Cl", "8f", 0.1649, 0.0212, 0.0521]]}}, "notes_on_the_results": {"notes": ["The lowest orders that were compared lie within 1 meV per magnetic atom of each other, so in this method the crystal would order only below about 10 K, if at all, unless other pairs of spins couple more strongly.", "Through its 4 Cl, Al shares an edge with 1 Ti, and a corner with 1 Ti. Through its 6 Cl, Ti shares edges with 2 Al, and corners with 2 Al.", "The strongest bonds, judged by their lengths, form chains, and the shortest contact between those is Cl–Cl at 3.64 Å.", "Another structure of this formula, one from the Materials Project in space group P2_1/c, is level with the crystal, and has nearly the same volume.", "Occupations of the d shells' natural orbitals, out of 1 for each spin, with U = 1.4 eV on Ti: Ti, majority 0.99, 0.98, 0.14, 0.13, 0.04 and minority 0.12 × 2, 0.04, 0.03 × 2.", "The electrons with a U may settle in several states, and this is the lowest that a search found in this cell.", "The band gap is indirect, from the zone-boundary point k = (0.5, 0.5, −0.5) to Γ. The least direct gap lies at a point near k = (0, 0.33, 0). Here k is in the reciprocal axes of the conventional cell."]}, "run_times": {"relaxation_and_ground_state": ["The learned potential PET-MAD, first guess at the structure, which DFT may not use (22 atoms): 15 s on 4 vCPUs (Intel Xeon).", "r²SCAN+U+rVV10 single point, 17 runs (spin-polarised): from 9 s (22 atoms, 18 k-points, light settings) to 30 s (44 atoms, 12 k-points, light settings) on 16 vCPUs, summing to 4.1 min.", "r²SCAN+U+rVV10 single point (22 atoms, 18 k-points, light settings): 11 s on 4 vCPUs (AMD EPYC).", "r²SCAN+U+rVV10 search for the lowest filling of the orbitals, 2 runs (22 atoms, 9 k-points, spin-polarised, light settings): 48 s to 3.0 min each on 4 vCPUs (AMD EPYC).", "r²SCAN+U+rVV10 relaxation, 3 runs (22 atoms, spin-polarised): from 26 s to 37 s (both of those: 75 k-points, 2 steps) on 16 vCPUs (AMD EPYC), summing to 99 s.", "r²SCAN+U+rVV10 single point with band energies, 2 runs (22 atoms, 75 k-points, spin-polarised): 45 s (bands at 35 k-points) and 62 s (bands at 47 k-points) on 16 vCPUs (AMD EPYC).", "Together these used 2.3 vCPU-hours."]}}